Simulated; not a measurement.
{"title": "First ligand exchange, on hydroxylated α-Al₂O₃(0001), with 15.3 bridging OH per nm²: GeCl₄ binds at O–H and loses Cl as HCl", "sort": "first ligand exchange", "process": "Steps of this sort occur in a precursor's half-cycle of atomic layer deposition. These molecules and this surface are one of many combinations that were calculated for comparison, and need not be a working process.", "equation": "O–H* + GeCl₄ → O–GeCl₃* + HCl", "notation": "A star marks what is bound to the surface.", "surface": "hydroxylated α-Al₂O₃(0001), with 15.3 bridging OH per nm²", "molecules": ["GeCl₄, germanium tetrachloride", "HCl, hydrogen chloride"], "series": [{"series": "on several surfaces: GeCl₄ binds at X–H and loses Cl as HCl", "what_changes": "the surface", "here": "hydroxylated α-Al₂O₃(0001), with 15.3 bridging OH per nm²"}, {"series": "on hydroxylated α-Al₂O₃(0001), with 15.3 bridging OH per nm²: MCl₄ binds at O–H and loses Cl as HCl", "what_changes": "the central atom M", "here": "Ge"}, {"series": "on hydroxylated α-Al₂O₃(0001), with 15.3 bridging OH per nm²: GeL₄ binds at O–H and loses L as HL", "what_changes": "the ligand L", "here": "Cl"}], "method": {"slab": "The slab was cut from the bulk crystal, with 4 Al–O₃–Al layers, of which the lowest is held. Each outer Al was replaced by three H. Its back is bare and relaxed. The cell has r²SCAN+rVV10's own lattice constants. For this record DFT relaxed all but the 35 held atoms of the slab's 154 (Al₄₉H₂₁O₈₄), in a periodic cell of 12.58 by 12.58 Å at 120° (1.37 nm²) that is 25 Å high. Any DFT that went into making the slab beforehand, as for its lattice constants, was done in our DFT code, another plane-wave PAW code.", "dft": "Plane-wave PAW DFT in VASP 6.6.1, with a cutoff of 500 eV, the Γ point alone, Gaussian smearing of 0.01 eV and a dipole correction. Each gas is one molecule in a box, at the same cutoff. The PAW datasets are VASP's Al, Cl_h, Ge_d, H_GW and O_GW_new, whose projectors are applied in real space on slabs. Structures were converged on r²SCAN+rVV10's own forces, to 0.03 eV/Å unless a doubt says otherwise, by our optimiser, in which a learned potential only chooses the next point, or for some of this step's minima by a preconditioned L-BFGS on DFT's forces alone. Each energy is then a single point from a fresh start, with its total moment held at a whole number. Where a closed shell on a slab had orbitals that polarise easily, or a narrow gap, a start with opposed moments was tried too, and a triplet if that won, if the gap was narrow or, in r²SCAN+rVV10, if one atom had filled and empty levels close together. A molecule with a small gap was tried at other total moments. Other methods began from r²SCAN+rVV10's moments, and on a slab kept an open shell's total. The lowest state is given, and that search can miss a lower one. The values in HSE06-D3(BJ), rev-vdW-DF2 and RPBE are such single points on r²SCAN+rVV10's structures, and not those methods' own minima or saddles. RPBE has no dispersion term, so can put a state that dispersion binds, as it does a large adsorbed molecule, far too high. Short launches in RPBE start each run, seed its spins, and print the charges of r²SCAN+rVV10's orbitals, which they then hold still. Their energies and forces, of which VASP can warn, aren't used.", "search": "Paths were searched with the potential PET-MAD (PET-MAD-S 1.6, learned from r²SCAN without spin), with D3(BJ) added. From 18 choices of reacting atoms it relaxed 194 poses with the bonds half made, tried to climb from 36 of them to saddles, and drove the bonds from 20 other starts, and found 37 paths, repeats included. The choices were of these sorts: at an OH bonded to two Al, with that group's own hydrogen; at an OH bonded to two Al, with the proton of a neighbour, an OH bonded to two Al. A second learned potential made 144 further searches for saddles and relaxed 200 poses of the adsorbed gas. 10 of the lowest paths were then tried in DFT. The record gives one that runs downhill from the gas if there is one, and otherwise the lowest, preferring those without side reactions. Each saddle has a negative curvature in DFT, and was followed down on both sides. A lower path, or another reaction altogether, may exist. Any barrier between the gas and the path's start wasn't searched for in DFT. For the product, DFT also began from a like step's form, with this step's elements put in and relaxed on a learned potential.", "zero_point_terms": "They are harmonic, from the vibrations of 13 atoms at and around the reacting bonds, with all the others held. Each is for r²SCAN+rVV10's own states, and needn't suit a method whose value is between others. DFT's are from central differences of 0.03 Å, which soften the turning of an X–H, so that a free H₂'s or HF's reads up to about 200i cm⁻¹. "}, "known_errors": ["This sort of step missed our check against measurements. Against 4 measured apparent activation energies, of silanes with silica's OH and of water with Al–CH₃, with zero-point terms added, r²SCAN+rVV10 was off by 0.27 eV on average (31% of their mean size), and too low in 2. On the same structures the error was 0.26 eV (30%) in HSE06-D3(BJ), 0.28 eV (33%) in rev-vdW-DF2, 0.48 eV (56%) in RPBE. Of 5 differences over 0.3 eV between those cases, r²SCAN+rVV10 had the right sign in 3, and was off by 0.45 eV (55%) on average. One reference was measured in supercritical CO₂, and one is our slope through two measured rates. No barrier of a metal precursor, or on a nitride, was checked. As a rough test of energies, one molecule's ligand exchanges in r²SCAN+rVV10 released this share of a whole cycle's measured heat, which includes the film's condensation: 72% for Al₂O₃. These checks, and any counts of repeated searches, are from calculations in our DFT code, another code. On our DFT code's structures for 81 cases, VASP's barriers and energies differed from that code's by a mean 0.016 eV in r²SCAN+rVV10 (1.4% of their mean size), by 0.009 eV or less in HSE06-D3(BJ) and RPBE (under 1%), and by 0.031 eV in rev-vdW-DF2 (3%). In the 38 quickest of 64 cases that were repeated whole, r²SCAN+rVV10's values differed by a median 0.013 eV (1%). But three of those searches ended with another path or site, and had values up to fourfold, or 1.5 eV, apart.", "In 97 random steps of this kind, searched with one potential, a second search with twice the tries found a path more than 0.1 eV lower, or one with no barrier, in 16, where barriers averaged 0.9 eV. Three slower ones hadn't ended, and neither search can find a mechanism that wasn't among its routes.", "In our DFT code, a finer k-mesh moved barriers and reaction energies by under 0.01 eV on average (under 1%), and by 0.17 eV at most.", "Energies are electronic ones, extrapolated to no smearing, with no zero-point, thermal or entropy terms and no spin–orbit coupling. They hold for this slab and coverage, and the slab's size wasn't varied for this case."], "doubts": ["Some of these results are doubtful; see the notes after them."], "reacting_bonds": {"site_and_mechanism": "at an OH bonded to two Al, with the proton of a neighbour, an OH bonded to two Al", "bonds_to_form": ["H144–Cl157", "Ge155–O128"], "bonds_to_break": ["O124–H144", "Ge155–Cl157"], "pairs_that_the_search_drew_together": ["H151–O124"], "bonds_free_to_break_or_stay": ["O128–H151"]}, "outcome": "Three saddles were found on the path. After that the atoms had to be dragged into the product's bonding, and fell out of it when they were let go, so the path's end is no minimum.", "values": [{"quantity": "barrier", "definition": "The energy of saddle 1 less that of the path's start. It's the path's largest rise from a minimum to a later saddle. In RPBE, another of the path's saddles or minima gives a larger value, which is the one given.", "eV": {"r²SCAN+rVV10": 0.57, "HSE06-D3(BJ)": 0.58, "rev-vdW-DF2": 0.53, "RPBE": 1.07}, "agreement": "The slab's 3 methods with dispersion span 0.05 eV, or 9% of r²SCAN+rVV10's value.", "zero_point_term_to_add_eV": {"r²SCAN+rVV10": -0.03}}, {"quantity": "saddle's energy from the gas", "definition": "The energy of saddle 1 less that of the reactants apart. It's negative where the saddle lies below the gas's level. In RPBE, another of the path's saddles or minima gives a larger value, which is the one given.", "eV": {"r²SCAN+rVV10": 0.07, "HSE06-D3(BJ)": -0.04, "rev-vdW-DF2": 0.08, "RPBE": 1.3}, "agreement": "The slab's 3 methods with dispersion disagree on the sign, and span 0.12 eV. RPBE, without dispersion, has the same sign as r²SCAN+rVV10.", "zero_point_term_to_add_eV": {"r²SCAN+rVV10": -0.01}}, {"quantity": "largest rise", "definition": "Each method's own largest rise from one state to a later one, between the reactants and the products, among the states that it calculated. In r²SCAN+rVV10 it's from intermediate 5 to the products apart.", "eV": {"r²SCAN+rVV10": 0.6, "HSE06-D3(BJ)": 0.6, "rev-vdW-DF2": 0.61, "RPBE": 1.3}, "agreement": "The slab's 3 methods with dispersion span 0.01 eV, or 2% of r²SCAN+rVV10's value.", "zero_point_term_to_add_eV": {"r²SCAN+rVV10": -0.06}}, {"quantity": "adsorption energy", "definition": "The energy of the path's start less that of the reactants apart. It's negative where the gas binds, before it reacts. Places near the reacting sites were searched, and DFT also began from the lowest pose of a separate search over the whole face.", "eV": {"r²SCAN+rVV10": -0.5, "HSE06-D3(BJ)": -0.62, "rev-vdW-DF2": -0.45, "RPBE": 0.24}, "agreement": "The slab's 3 methods with dispersion agree on the sign, and span 0.17 eV, or 34% of r²SCAN+rVV10's value. RPBE, without dispersion, has the opposite sign to r²SCAN+rVV10.", "zero_point_term_to_add_eV": {"r²SCAN+rVV10": 0.01}}, {"quantity": "reaction energy", "definition": "The energy of the products apart less that of the reactants apart. It's negative where the step releases energy. The surface after was relaxed from this path's end, and may not be in its lowest form.", "eV": {"r²SCAN+rVV10": 0.1, "HSE06-D3(BJ)": -0.06, "rev-vdW-DF2": 0.16, "RPBE": 0.99}, "agreement": "The slab's 3 methods with dispersion disagree on the sign, and span 0.22 eV. RPBE, without dispersion, has the same sign as r²SCAN+rVV10.", "zero_point_term_to_add_eV": {"r²SCAN+rVV10": -0.13}}, {"quantity": "reaction energy to the lowest product found", "definition": "The same equation's energy, to the lowest product found, which DFT relaxed from a form that this or a like step had reached. This case's series take this value. Its route or site, before it relaxed: with the Ge on three O, two of which keep their H. In it O114 is bonded to H135, Al110, Al100 and Ge155; O121 is bonded to Ge155, Al107 and Al100; O128 is bonded to H151, Al109, Al100 and Ge155; Ge155 is bonded to O121, O128, O114, Cl158, Cl159 and Cl156.", "eV": {"r²SCAN+rVV10": -0.41, "HSE06-D3(BJ)": -0.53, "rev-vdW-DF2": -0.35, "RPBE": 0.74}, "agreement": "The slab's 3 methods with dispersion agree on the sign, and span 0.18 eV, or 44% of r²SCAN+rVV10's value. RPBE, without dispersion, has the opposite sign to r²SCAN+rVV10."}], "rate_constants": {"about": "log₁₀ of rates in s⁻¹ over one saddle at one site, by harmonic transition-state theory. Each takes its method's energies, and r²SCAN+rVV10's quantum vibrations of the atoms that the zero-point terms cover, with those under 50 cm⁻¹ raised to that. The spread is that of the methods with dispersion. It isn't the whole error, since tunnelling, other paths, anharmonic motion and the other atoms' entropy are left out. None is given where a barrier is too low for the theory, or from a molecule that the method binds by under 3kT. They haven't been checked against measurements, and aren't rates of growth or etching.", "tables": [{"of": "From the gas over saddle 1. It's for a free site and an ideal gas at 1 Torr, and holds while adsorbed molecules mostly desorb again. None is given where they would mostly fill the site. In RPBE another saddle or minimum gives a larger rise, so there the step is probably slower.", "rates": [{"celsius": 100, "log10_per_second": {"r²SCAN+rVV10": -0.6, "HSE06-D3(BJ)": 1.0, "rev-vdW-DF2": -0.7, "RPBE": -15.4}, "spread_in_decades": 1.7}, {"celsius": 200, "log10_per_second": {"r²SCAN+rVV10": -0.2, "HSE06-D3(BJ)": 1.0, "rev-vdW-DF2": -0.3, "RPBE": -11.9}, "spread_in_decades": 1.3}, {"celsius": 300, "log10_per_second": {"r²SCAN+rVV10": 0.1, "HSE06-D3(BJ)": 1.1, "rev-vdW-DF2": 0.0, "RPBE": -9.6}, "spread_in_decades": 1.1}, {"celsius": 400, "log10_per_second": {"r²SCAN+rVV10": 0.3, "HSE06-D3(BJ)": 1.1, "rev-vdW-DF2": 0.2, "RPBE": -7.9}, "spread_in_decades": 0.9}]}, {"of": "From the path's start over saddle 1. The molecule can desorb instead, so this doesn't rank gases by how readily they react. In RPBE another saddle or minimum gives a larger rise, so there the step is probably slower.", "rates": [{"celsius": 100, "log10_per_second": {"r²SCAN+rVV10": 4.6, "HSE06-D3(BJ)": 4.5, "rev-vdW-DF2": 5.2, "RPBE": null}, "spread_in_decades": 0.7}, {"celsius": 200, "log10_per_second": {"r²SCAN+rVV10": 6.2, "HSE06-D3(BJ)": 6.1, "rev-vdW-DF2": 6.6, "RPBE": null}, "spread_in_decades": 0.5}, {"celsius": 300, "log10_per_second": {"r²SCAN+rVV10": 7.3, "HSE06-D3(BJ)": 7.2, "rev-vdW-DF2": 7.6, "RPBE": null}, "spread_in_decades": 0.4}, {"celsius": 400, "log10_per_second": {"r²SCAN+rVV10": 8.0, "HSE06-D3(BJ)": 7.9, "rev-vdW-DF2": 8.3, "RPBE": null}, "spread_in_decades": 0.4}]}]}, "notes": ["Where two minima follow each other on the path, the saddle between them wasn't located. They can differ in conformation or in bonding.", "HSE06-D3(BJ)'s exact exchange is on VASP's coarser grid (PRECFOCK = Fast). "], "states": {"about": "All of these are r²SCAN+rVV10's, unless a key names another method. An atom's number is its place in the cell, and a bonded neighbour is any atom within about 1.3 times the sum of the covalent radii, which at a saddle can be a mere contact. Energies count from the surface before the step, with any arriving gas far away. An imaginary wavenumber is from DFT's curvature along a direction that the optimiser's model gave, so its size is roughly a lower limit. Stiff vibrations are the harmonic ones above 1300 cm⁻¹, of the atoms around the reacting bonds alone. A slab's gap and edges are those of the whole thin slab at its k-points, surface states and underside included, so they aren't the material's own. Where a molecule has no bound empty level, its LUMO is a state of its box. The dipole is the whole cell's, and is positive where its positive end is on top. Bader's charges are from VASP's smooth valence density, in basins that critic2 found, and in tests lay up to 0.23 e from those of our DFT code (about 6% of Si's, and 10% of H's). ", "in_order": [{"state": "the surface before the step", "is": "a minimum", "lengths_Å": {"O124–H144": 0.96, "H151–O124": 2.08, "O128–H151": 0.97}, "stiff_vibrations_per_cm": [3584, 3870], "bonded_neighbours_Å": {"O124": "H144 0.96, Al110 1.82, Al103 1.93", "O128": "H151 0.97, Al109 1.82, Al100 1.92", "H144": "O124 0.96", "H151": "O128 0.97"}, "bader_charges_e": {"O124": -1.47, "O128": -1.53, "H144": 0.63, "H151": 0.68}, "gap_eV": {"r²SCAN+rVV10": 4.97, "HSE06-D3(BJ)": 5.66}, "band_edges_from_the_vacuum_eV": {"r²SCAN+rVV10": {"highest_filled": -5.57, "lowest_empty": -0.6}, "HSE06-D3(BJ)": {"highest_filled": -6.32, "lowest_empty": -0.67}}, "dipole_e_Å": 0.85}, {"state": "the arriving gas", "is": "a molecule of GeCl₄", "lengths_Å": {"Ge155–Cl157": 2.11}, "bonded_neighbours_Å": {"Ge155": "Cl159 2.11, Cl157 2.11, Cl158 2.12, Cl156 2.12", "Cl157": "Ge155 2.11"}, "bader_charges_e": {"Ge155": 1.94, "Cl157": -0.48}, "homo_lumo_gap_eV": {"r²SCAN+rVV10": 5.28, "HSE06-D3(BJ)": 6.34}}, {"state": "the path's start", "is": "a minimum", "energy_eV": -0.5, "lengths_Å": {"H144–Cl157": 2.78, "Ge155–O128": 3.72, "O124–H144": 0.96, "Ge155–Cl157": 2.11, "H151–O124": 2.08, "O128–H151": 0.97}, "stiff_vibrations_per_cm": [3571, 3868], "bonded_neighbours_Å": {"O124": "H144 0.96, Al110 1.82, Al103 1.93", "O128": "H151 0.97, Al109 1.82, Al100 1.94", "H144": "O124 0.96", "H151": "O128 0.97", "Ge155": "Cl157 2.11, Cl158 2.12, Cl159 2.12, Cl156 2.12", "Cl157": "Ge155 2.11"}, "bader_charges_e": {"O124": -1.47, "O128": -1.52, "H144": 0.63, "H151": 0.67, "Ge155": 1.94, "Cl157": -0.47, "sum over the atoms from the gas": 0.02}, "gap_eV": {"r²SCAN+rVV10": 2.13, "HSE06-D3(BJ)": 3.31}, "dipole_e_Å": 0.86}, {"state": "saddle 1", "is": "a saddle", "energy_eV": 0.07, "lengths_Å": {"H144–Cl157": 2.43, "Ge155–O128": 2.39, "O124–H144": 0.96, "Ge155–Cl157": 2.15, "H151–O124": 2.21, "O128–H151": 0.98}, "angles_deg": {"O124–H144–Cl157": 133, "Ge155–Cl157–H144": 110, "Cl157–Ge155–O128": 85, "H151–O128–Ge155": 99}, "stiff_vibrations_per_cm": [3465, 3858], "bonded_neighbours_Å": {"O124": "H144 0.96, Al110 1.80, Al103 1.90", "O128": "H151 0.98, Al109 1.92", "H144": "O124 0.96", "H151": "O128 0.98", "Ge155": "Cl157 2.15, Cl159 2.16, Cl156 2.17, Cl158 2.20", "Cl157": "Ge155 2.15"}, "bader_charges_e": {"O124": -1.49, "O128": -1.43, "H144": 0.65, "H151": 0.67, "Ge155": 1.94, "Cl157": -0.49}, "gap_eV": {"r²SCAN+rVV10": 2.48, "HSE06-D3(BJ)": 3.64}, "dipole_e_Å": 0.06, "other_bonds_since_the_reactants": "Al100–O128 parted"}, {"state": "intermediate 1", "is": "a minimum", "energy_eV": 0.03, "lengths_Å": {"H144–Cl157": 2.35, "Ge155–O128": 2.04, "O124–H144": 0.96, "Ge155–Cl157": 2.19, "H151–O124": 2.3, "O128–H151": 0.99}, "other_bonds_since_the_reactants": "Al100–O128 parted"}, {"state": "intermediate 2", "is": "a minimum", "energy_eV": -0.38, "lengths_Å": {"H144–Cl157": 2.35, "Ge155–O128": 1.85, "O124–H144": 0.96, "Ge155–Cl157": 2.22, "H151–O124": 2.3, "O128–H151": 1.02}, "other_bonds_since_the_reactants": "Al100–O128 parted"}, {"state": "saddle 2", "is": "a saddle", "energy_eV": -0.04, "lengths_Å": {"H144–Cl157": 2.21, "Ge155–O128": 1.82, "O124–H144": 0.97, "Ge155–Cl157": 2.24, "H151–O124": 1.25, "O128–H151": 1.26}, "angles_deg": {"O124–H144–Cl157": 142, "Ge155–Cl157–H144": 90, "Cl157–Ge155–O128": 107, "H151–O128–Ge155": 105}, "imaginary_wavenumber_per_cm": 981, "stiff_vibrations_per_cm": [1686, 3604], "bonded_neighbours_Å": {"O124": "H144 0.97, H151 1.25, Al110 1.88, Al103 2.13", "O128": "Ge155 1.82, Al109 2.02", "H144": "O124 0.97", "H151": "O124 1.25", "Ge155": "O128 1.82, Cl158 2.22, Cl157 2.24, Cl159 2.30, Cl156 2.33", "Cl157": "Ge155 2.24"}, "bader_charges_e": {"O124": -1.44, "O128": -1.35, "H144": 0.67, "H151": 0.65, "Ge155": 2.0, "Cl157": -0.54}, "gap_eV": {"r²SCAN+rVV10": 3.16, "HSE06-D3(BJ)": 4.34}, "dipole_e_Å": -0.23, "other_bonds_since_the_reactants": "Al100–O128 parted"}, {"state": "intermediate 3", "is": "a minimum", "energy_eV": -0.39, "lengths_Å": {"H144–Cl157": 2.02, "Ge155–O128": 1.76, "O124–H144": 0.99, "Ge155–Cl157": 2.31, "H151–O124": 1.02, "O128–H151": 2.31}}, {"state": "intermediate 4", "is": "a minimum", "energy_eV": -0.35, "lengths_Å": {"H144–Cl157": 2.09, "Ge155–O128": 1.76, "O124–H144": 0.99, "Ge155–Cl157": 2.38, "H151–O124": 1.02, "O128–H151": 2.31}}, {"state": "saddle 3", "is": "a saddle", "energy_eV": -0.23, "lengths_Å": {"H144–Cl157": 1.77, "Ge155–O128": 1.74, "O124–H144": 1.06, "Ge155–Cl157": 3.0, "H151–O124": 1.0, "O128–H151": 2.29}, "angles_deg": {"O124–H144–Cl157": 159, "Ge155–Cl157–H144": 84, "Cl157–Ge155–O128": 93, "H151–O128–Ge155": 103}, "stiff_vibrations_per_cm": [1618, 2239, 3163], "bonded_neighbours_Å": {"O124": "H151 1.00, H144 1.06, Al110 1.92, Al103 2.04", "O128": "Ge155 1.74, Al109 1.88, Al100 2.26", "H144": "O124 1.06", "H151": "O124 1.00", "Ge155": "O128 1.74, Cl156 2.16, Cl159 2.16, Cl158 2.23", "Cl157": "none"}, "bader_charges_e": {"O124": -1.47, "O128": -1.37, "H144": 0.64, "H151": 0.71, "Ge155": 2.04, "Cl157": -0.7}, "gap_eV": {"r²SCAN+rVV10": 3.27, "HSE06-D3(BJ)": 4.28}, "dipole_e_Å": -0.26}, {"state": "intermediate 5", "is": "a minimum", "energy_eV": -0.5, "lengths_Å": {"H144–Cl157": 1.64, "Ge155–O128": 1.72, "O124–H144": 1.15, "Ge155–Cl157": 4.3, "H151–O124": 0.99, "O128–H151": 2.32}, "stiff_vibrations_per_cm": [1510, 3322], "bonded_neighbours_Å": {"O124": "H151 0.99, H144 1.15, Al110 1.90, Al103 2.05", "O128": "Ge155 1.72, Al109 1.88, Al100 2.18", "H144": "O124 1.15, Cl157 1.64", "H151": "O124 0.99", "Ge155": "O128 1.72, Cl159 2.13, Cl156 2.15, Cl158 2.16", "Cl157": "H144 1.64"}, "bader_charges_e": {"O124": -1.46, "O128": -1.37, "H144": 0.58, "H151": 0.7, "Ge155": 2.06, "Cl157": -0.7}, "gap_eV": {"r²SCAN+rVV10": 3.08, "HSE06-D3(BJ)": 4.13}, "dipole_e_Å": -0.16}, {"state": "the path's end", "is": "no minimum, but the point to which the atoms were dragged", "energy_eV": -0.03, "lengths_Å": {"H144–Cl157": 1.28, "Ge155–O128": 1.71, "O124–H144": 4.0, "Ge155–Cl157": 5.13, "H151–O124": 0.97, "O128–H151": 2.28}}, {"state": "the surface after the step", "is": "a minimum", "lengths_Å": {"Ge155–O128": 1.71, "H151–O124": 0.97, "O128–H151": 2.29}, "stiff_vibrations_per_cm": [3661], "bonded_neighbours_Å": {"O124": "H151 0.97, Al110 1.80, Al103 1.89", "O128": "Ge155 1.71, Al109 1.88, Al100 2.15", "H151": "O124 0.97", "Ge155": "O128 1.71, Cl159 2.13, Cl158 2.16, Cl156 2.17"}, "bader_charges_e": {"O124": -1.52, "O128": -1.36, "H151": 0.67, "Ge155": 2.07}, "gap_eV": {"r²SCAN+rVV10": 3.32, "HSE06-D3(BJ)": 4.5}, "band_edges_from_the_vacuum_eV": {"r²SCAN+rVV10": {"highest_filled": -6.11, "lowest_empty": -2.79}, "HSE06-D3(BJ)": {"highest_filled": -6.87, "lowest_empty": -2.37}}, "dipole_e_Å": 0.44}, {"state": "the leaving gas", "is": "a molecule of HCl", "lengths_Å": {"H144–Cl157": 1.28}, "stiff_vibrations_per_cm": [2972], "bonded_neighbours_Å": {"H144": "Cl157 1.28", "Cl157": "H144 1.28"}, "bader_charges_e": {"H144": 0.29, "Cl157": -0.29}, "homo_lumo_gap_eV": {"r²SCAN+rVV10": 7.79, "HSE06-D3(BJ)": 8.31}}]}, "structures": {"about": "Positions in Å of the reacting groups and the atoms that hold them, with the vacuum along +z. The slab is periodic in its plane, so two bonded atoms may be printed a cell apart. The minima and saddles are r²SCAN+rVV10's.", "the path's start": "Al100 1.80 5.18 11.38; Al103 5.39 8.30 11.38; Al109 3.57 3.13 11.71; Al110 2.67 7.80 11.71; O124 4.21 7.33 12.56; O128 3.17 4.65 12.64; H144 4.36 7.60 13.47; H151 3.93 5.27 12.64; Ge155 3.40 4.54 16.35; Cl156 1.45 5.15 15.78; Cl157 4.85 5.86 15.58; Cl158 3.48 4.58 18.47; Cl159 3.80 2.55 15.73", "saddle 1": "Al100 1.71 5.22 11.30; Al103 5.40 8.29 11.38; Al109 3.59 3.13 11.78; Al110 2.69 7.79 11.72; O124 4.23 7.31 12.53; O128 3.33 4.52 13.08; H144 4.42 7.46 13.46; H151 4.07 5.15 12.92; Ge155 3.38 4.46 15.46; Cl156 1.33 5.14 15.36; Cl157 4.92 5.95 15.29; Cl158 3.39 4.44 17.66; Cl159 3.88 2.37 15.31", "saddle 2": "Al100 1.68 5.22 11.29; Al103 5.43 8.27 11.33; Al109 3.62 3.16 11.76; Al110 2.66 7.79 11.69; O124 4.17 7.09 12.58; O128 3.42 4.75 13.00; H144 4.34 7.36 13.50; H151 3.93 5.87 12.72; Ge155 3.40 4.66 14.82; Cl156 1.27 5.46 15.29; Cl157 4.12 6.64 15.58; Cl158 2.65 2.70 15.56; Cl159 5.50 3.88 15.34", "saddle 3": "Al100 1.72 5.19 11.40; Al103 5.44 8.33 11.34; Al109 3.58 3.10 11.76; Al110 2.66 7.77 11.66; O124 4.25 7.25 12.60; O128 3.22 4.52 12.96; H144 4.03 7.41 13.62; H151 4.59 6.31 12.56; Ge155 3.30 4.35 14.69; Cl156 1.40 4.64 15.65; Cl157 3.15 7.30 15.15; Cl158 3.52 2.22 15.32; Cl159 5.20 4.88 15.58", "the surface after the step": "Al100 1.74 5.20 11.37; Al103 5.40 8.30 11.40; Al109 3.59 3.10 11.73; Al110 2.72 7.79 11.72; O124 4.25 7.38 12.58; O128 3.21 4.58 12.81; H151 4.52 6.45 12.63; Ge155 3.34 4.60 14.52; Cl156 1.51 5.29 15.47; Cl158 3.69 2.68 15.44; Cl159 4.84 5.83 15.38"}, "notes_on_the_results": {"doubts": ["This path's product lies 0.5 eV above the lowest that was found in r²SCAN+rVV10, so the rise to it is this path's alone, and the step's may be far lower."]}, "run_times": ["search for the step's paths with the learned potential PET-MAD and D3(BJ) (159 atoms): 11,175 s on 16 vCPUs (AMD EPYC).", "first guesses at the step's saddles with the learned potential PET-MAD and D3(BJ) (159 atoms): 645 s on 16 vCPUs (AMD EPYC).", "searches for saddles and their ends with a learned potential, and not DFT, 3 runs (159 atoms): 22 to 259 s each on one shared H100.", "turning groups about their bonds, with no energies: 5 s on 4 vCPUs (AMD EPYC).", "relaxations with a learned potential, and not DFT, 2 runs (157 to 159 atoms): 24 to 38 s each on one shared H100.", "checks of the proposed structures with the learned potential PET-MAD and D3(BJ), 2 runs (159 atoms): 34 to 327 s each on 8 vCPUs (AMD EPYC, Intel Xeon).", "r²SCAN+rVV10 relaxation in VASP, with the learned potential PET-MAD choosing the steps, 12 runs (154 to 159 atoms): 430 to 1,141 s each on 32 vCPUs (AMD EPYC, Intel Xeon).", "r²SCAN+rVV10 single point in VASP, after a rough start in RPBE, 23 runs (154 to 159 atoms): 236 to 716 s each on 32 vCPUs (AMD EPYC, Intel Xeon).", "r²SCAN+rVV10 relaxation of a molecule in VASP, with the learned potential PET-MAD choosing the steps, 2 runs (2 to 5 atoms): 74 to 146 s each on 8 vCPUs (AMD EPYC, Intel Xeon).", "r²SCAN+rVV10 single point of a molecule in VASP, after a rough start in RPBE, 2 runs (2 to 5 atoms): 85 to 190 s each on 8 vCPUs (AMD EPYC, Intel Xeon).", "r²SCAN+rVV10 search for saddles and their ends in VASP, with the learned potential PET-MAD choosing the steps (159 atoms): 22,458 s on 32 vCPUs (AMD EPYC).", "search for the lowest product with the learned potential PET-MAD and D3(BJ) (159 atoms): 450 s on 16 vCPUs (Intel Xeon).", "relaxations with the learned potential PET-MAD and D3(BJ) (157 atoms): 207 s on 16 vCPUs (AMD EPYC).", "r²SCAN+rVV10 relaxation in VASP, by a preconditioned L-BFGS (157 atoms): 1,631 s on 32 vCPUs (AMD EPYC).", "rev-vdW-DF2 single point in VASP, after a rough start in RPBE, 8 runs (154 to 159 atoms): 258 to 469 s each on 16 vCPUs (AMD EPYC, Intel Xeon).", "RPBE single point in VASP, after a rough start in RPBE, 8 runs (154 to 159 atoms): 229 to 371 s each on 16 vCPUs (AMD EPYC, Intel Xeon).", "HSE06-D3(BJ) single point in VASP, after a rough start in RPBE, 8 runs (154 to 159 atoms): 559 to 1,356 s each on 32 vCPUs (AMD EPYC, Intel Xeon).", "rev-vdW-DF2 single point of a molecule in VASP, after a rough start in RPBE, 2 runs (2 to 5 atoms): 22 to 60 s each on 8 vCPUs (AMD EPYC, Intel Xeon).", "RPBE single point of a molecule in VASP, after a rough start in RPBE, 2 runs (2 to 5 atoms): 18 to 39 s each on 8 vCPUs (AMD EPYC, Intel Xeon).", "HSE06-D3(BJ) single point of a molecule in VASP, after a rough start in RPBE, 2 runs (2 to 5 atoms): 24 to 40 s each on 8 vCPUs (Intel Xeon).", "r²SCAN+rVV10 force constants by finite differences in VASP, 7 runs (154 to 159 atoms): 4,829 to 11,388 s each on 32 vCPUs (AMD EPYC).", "r²SCAN+rVV10 force constants by finite differences in VASP, 2 runs (2 to 5 atoms): 264 to 1,333 s each on 8 vCPUs (AMD EPYC, Intel Xeon)."]}